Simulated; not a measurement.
{"property": "core-level binding energies and their shifts (XPS)", "surface": "hydroxylated wurtzite ZnO(0001), with 5.6 bridging OH per nm²", "species": "What this step leaves on the surface.", "step": "Co-reactant's ligand exchange, on hydroxylated wurtzite ZnO(0001), with 5.6 bridging OH per nm²: first ZnEt₂ binds at O–H and loses Et as C₂H₆; and in this step H₂O replaces the grafted group's Et with OH, releasing C₂H₆", "equation": "O–ZnEt* + H₂O → O–Zn(OH)* + C₂H₆", "notation": "A star marks what is bound to the surface. The atoms before a grafted atom count the surface's hydrogens that its ligands have taken, and it may be bonded to more. Et is ethyl.", "molecules": ["ZnEt₂, diethylzinc (DEZ)", "H₂O, water", "C₂H₆, ethane"], "structure_from": "r²SCAN+rVV10 in our DFT code relaxed it, after a search with a learned potential. In that functional the step's energy is -1.00 eV, where a negative one is downhill. That doesn't show that the step occurs, and the product may have lower forms.", "series": ["Core levels after a step on several surfaces: first ZnEt₂ binds at X–H and loses Et as C₂H₆; and in this step H₂O replaces the grafted group's Et with OH, releasing C₂H₆, changing the surface", "Core levels after a step on hydroxylated wurtzite ZnO(0001), with 5.6 bridging OH per nm²: first ZnL₂ binds at O–H and loses L as HL; and in this step H₂O replaces the grafted group's L with OH, releasing HL, changing the ligand L"], "slab": "The slab was cut from the bulk crystal, with 4 bilayers, of which the lowest 2 are held. It has one OH for every two top Zn, at places that were sought with the learned potential PET-MAD and ranked in r²SCAN+rVV10. Its back has H on half of the O, which fills its bands. Here its cell has 55 O, 49 Zn and 12 H in all, on 1.08 nm², which makes 0.92 of the added species per nm². The slab is undoped, so the field of the crystal's spontaneous polarisation isn't screened by carriers.", "definition": "A binding energy is the energy that takes one electron out of that atom's core shell, with the other electrons relaxed and the nuclei held, as in the main line of an X-ray photoelectron spectrum (XPS). It counts from the clean face's vacuum level, with the substrate's own lines held where they are on the clean face, as spectra are aligned in practice. A measured spectrum counts from the sample's Fermi level, and so lies several eV lower, so it's the distances between the lines here, the substrate's included, that compare with one. A shift is this line less the other, so that a positive one is a higher binding energy. Its initial-state part is the change in the depth of the shell's Kohn–Sham level without a hole, and its final-state part is the rest, which is negative where the hole is better screened. Satellites, multiplets and vibrations are left out.", "method": "Plane-wave PAW DFT in VASP 6.6.1, in r²SCAN, HSE06 and PBEsol, all on that one structure, with a cutoff of 450 eV, real-space projectors, Gaussian smearing of 0.05 eV, the Γ point, and the Coulomb kernel cut off across the vacuum. The PAW files are O, Zn and H. Each energy is the difference of two self-consistent total energies, with and without the hole (ΔSCF). The hole is spherical and has no spin, and the rest of the core is frozen. The runs have no spin. The electron leaves the slab. Our own classical correction turns the thin slab, with a hole in every cell, into a thick solid with one hole. It treats the hole as a charge in a layered dielectric (after Komsa and Pasquarello, Phys. Rev. Lett. 110, 095505, 2013), whose permittivity is the slab's own answer to a field in r²SCAN. With a hole the bands' fillings are held, with few or no empty bands, so VASP's warnings of too few bands and of their order are expected. The energy is minimised until a step gains under 3 meV, or for at most 16 steps (twice, if those still gain over 30), in PBEsol from the ground state's orbitals, and then in each other functional from the last one's. That aims at the state which grows out of the ground state, though where the hole pulls an empty level down, electrons can drift into it. Charges are Bader's, from critic2, and count the hole's own. They're only a rough guide to a shift, since a hole makes its atom's basin swell, and the border between two atoms of one element moves easily. So a species' gain of Bader electrons overstates what the hole draws from the slab, most of all where its atom is bonded to the surface. A bond here is a distance within about 0.4 Å of the sum of two covalent radii.", "scale": "The calculation gives only differences, so each functional is made to match one measured line of each element, which no shift depends on: Zn 2p3/2 at 1021.8 eV from the Fermi level in zinc (as given by the X-Ray Data Booklet), with HSE06 made to match r²SCAN on ZnMe2 gas instead; O 1s at 539.9 eV in H2O gas (as given by Ozaki et al., 2016). ", "known_errors": "Our lab check was on OH, water and small molecules on oxides, half of them on TiO₂. r²SCAN missed 14 measured shifts between two lines of one element in one sample by 0.30 eV on average, or 11% of their mean size (HSE06 by 0.31 eV and PBEsol by 0.29 eV), and by 1.1 at most, and had the right sign in 14 of the 14 of 0.2 eV or more. It missed 4 distances between lines of unlike elements by 0.34 eV on average, or 0.16% (HSE06 by 0.26 eV and PBEsol by 0.53 eV), and by 0.5 at most. That met our own marks. It had no case like this one, with such a species on this sort of substrate, so these values' errors may be larger. The scale of Zn is set in a metallic crystal, and carries over to other materials less well. On such scales r²SCAN's binding energies of gases were off from measurements by -0.1 to +0.1 eV for Sn, -1.2 to -0.3 eV for Ti, -1.1 to -0.3 eV for Cr, +0.3 to +0.4 eV for Fe and +0.2 to +0.9 eV for Co (at most 0.3%), and no other element was tested. A distance between such a line and another element's has that error too, and shifts between like compounds should be surer. On the molecules by which we chose the PAW files, r²SCAN's shifts differed on average from those of all-electron PySCF, whose whole core relaxes, by 0.14 eV for Zn (6%; 3 molecules; 0.29 eV in the final-state part alone) and 0.03 eV for O (2%; 8 molecules; 0.05 eV in the final-state part alone). In tests on a few insulators and semiconductors, a line moved by 0.03 eV on average and 0.16 at most with the holes twice as far apart, at the same coverage (21 holes, in PBEsol); by 0.03 eV on average and 0.10 at most with a thicker slab (9 holes, in PBEsol); by 0.01 eV on average and 0.08 at most with a finer k-mesh (15 holes, in PBEsol); by 0.03 eV on average and 0.13 at most with a cutoff of 600 eV and exact projectors (9 holes, in r²SCAN). Between our thin slabs of one compound, the distance of the substrate's own lines from each other varies by up to about 0.4 eV (0.7 in SrTiO₃). No shift of a surface species from a free molecule was checked against measurements, and such a one also has the error of the face's vacuum level. The lines are for this coverage, and include the field of the species in the other cells. In three PBEsol tests outside metals, a quarter of the coverage moved a line by 0.14 to 0.37 eV, or 14 to 27% of the species' change to the vacuum level. A line also depends on its structure: bonds 0.02 Å shorter moved one molecule's Hf 4f by 0.22 eV.", "not_calculated": "The lines of 1 further sort of atom in or beside the species.", "substrate": {"about": "Its own lines are of a hole on one atom near the clean slab's middle, which is only 5 Å under its outermost atoms, moved by their initial-state shifts to the mean of that element's atoms there.", "doubt": "This polar slab has a field of its own, which tilted the inner levels by about 0.14 eV a bilayer in a PBEsol test of one ending. That lowers the top's lines against the substrate's own by roughly 0.2 eV, which isn't taken out, and can be most of a shift.", "binding_energy_eV": {"Zn 2p3/2": {"r²SCAN": 1024.07, "HSE06": 1024.06, "PBEsol": 1024.09}, "O 1s": {"r²SCAN": 533.28, "HSE06": 533.11, "PBEsol": 533.52}}, "standard_deviation_of_those_atoms'_levels_in_r²SCAN_eV": {"Zn": 0.13, "O": 0.07}, "electronic_permittivity_in_the_slab's_middle_in_r²SCAN": 4.7, "change_of_the_vacuum_level_from_the_clean_face's_in_r²SCAN_eV": 1.21}, "lines": [{"line": "Zn 2p3/2", "atom": "Zn1", "which_is": "Zn in HOZn, bonded to O, and to 2 O of the surface", "atoms_like_it_with_itself": 1, "bond_lengths_ang": {"O": [1.95], "surface O": [1.85, 1.92]}, "height_over_the_clean_face's_outermost_heavy_atom_ang": 0.8, "binding_energy_eV": {"r²SCAN": 1025.05, "HSE06": 1025.18, "PBEsol": 1024.98}, "shifts": [{"from": "the substrate's own line", "eV": {"r²SCAN": 0.98, "HSE06": 1.12, "PBEsol": 0.89}, "initial-state_part_in_r²SCAN_eV": 0.87, "final-state_part_in_r²SCAN_eV": 0.11}, {"from": "free ZnEt2's Zn bonded to 2 C", "eV": {"r²SCAN": -3.37, "HSE06": -3.23, "PBEsol": -3.38}, "initial-state_part_in_r²SCAN_eV": -2.44, "final-state_part_in_r²SCAN_eV": -0.93}], "in_r²SCAN": {"bader_charge_without_and_with_the_hole_e": [1.2, 1.77], "species'_gain_of_bader_electrons_with_the_hole": 0.39, "correction_for_the_hole's_images_already_included_eV": 2.97}}, {"line": "O 1s", "atom": "O2", "which_is": "O in HOZn, bonded to H and Zn, and to Zn of the surface", "atoms_like_it_with_itself": 1, "bond_lengths_ang": {"H": [0.97], "Zn": [1.95], "surface Zn": [2.04]}, "hydrogen_bonds": ["accepted from O, 2.17 Å from the H"], "height_over_the_clean_face's_outermost_heavy_atom_ang": 0.7, "binding_energy_eV": {"r²SCAN": 534.58, "HSE06": 534.51, "PBEsol": 534.66}, "shifts": [{"from": "the substrate's own line", "eV": {"r²SCAN": 1.3, "HSE06": 1.39, "PBEsol": 1.14}, "initial-state_part_in_r²SCAN_eV": 0.2, "final-state_part_in_r²SCAN_eV": 1.1}, {"from": "free H2O's O bonded to 2 H", "eV": {"r²SCAN": -5.32, "HSE06": -5.39, "PBEsol": -5.24}, "initial-state_part_in_r²SCAN_eV": -1.87, "final-state_part_in_r²SCAN_eV": -3.45}], "in_r²SCAN": {"bader_charge_without_and_with_the_hole_e": [-1.27, -0.81], "species'_gain_of_bader_electrons_with_the_hole": 0.33, "correction_for_the_hole's_images_already_included_eV": 3.01}}, {"line": "O 1s", "atom": "O3", "which_is": "surface O bonded to H and Zn, and to Zn of the species", "atoms_like_it_with_itself": 1, "bond_lengths_ang": {"H": [0.97], "Zn": [2.0], "species Zn": [1.92]}, "hydrogen_bonds": ["donated to O, 1.91 Å from the H"], "height_over_the_clean_face's_outermost_heavy_atom_ang": 0.5, "binding_energy_eV": {"r²SCAN": 534.16, "HSE06": 534.1, "PBEsol": 534.23}, "shifts": [{"from": "the substrate's own line", "eV": {"r²SCAN": 0.89, "HSE06": 0.98, "PBEsol": 0.7}, "initial-state_part_in_r²SCAN_eV": -0.1, "final-state_part_in_r²SCAN_eV": 0.99}], "in_r²SCAN": {"bader_charge_without_and_with_the_hole_e": [-1.31, -0.86], "correction_for_the_hole's_images_already_included_eV": 2.98}}, {"line": "Zn 2p3/2", "atom": "Zn4", "which_is": "surface Zn bonded to 3 O, and to O of the species", "atoms_like_it_with_itself": 1, "bond_lengths_ang": {"O": [1.98, 2.0, 2.02], "species O": [2.04]}, "height_over_the_clean_face's_outermost_heavy_atom_ang": -1.2, "binding_energy_eV": {"r²SCAN": 1024.22, "HSE06": 1024.25, "PBEsol": 1024.18}, "shifts": [{"from": "the substrate's own line", "eV": {"r²SCAN": 0.15, "HSE06": 0.19, "PBEsol": 0.09}, "initial-state_part_in_r²SCAN_eV": -0.16, "final-state_part_in_r²SCAN_eV": 0.31}], "in_r²SCAN": {"bader_charge_without_and_with_the_hole_e": [1.32, 1.9], "correction_for_the_hole's_images_already_included_eV": 2.8}}, {"line": "O 1s", "atom": "O5", "which_is": "surface O bonded to 2 Zn, and to Zn of the species", "atoms_like_it_with_itself": 1, "bond_lengths_ang": {"Zn": [2.03, 2.04], "species Zn": [1.85]}, "height_over_the_clean_face's_outermost_heavy_atom_ang": 0.2, "binding_energy_eV": {"r²SCAN": 532.53, "HSE06": 532.42, "PBEsol": 532.79}, "shifts": [{"from": "the substrate's own line", "eV": {"r²SCAN": -0.75, "HSE06": -0.69, "PBEsol": -0.73}, "initial-state_part_in_r²SCAN_eV": -0.66, "final-state_part_in_r²SCAN_eV": -0.09}], "in_r²SCAN": {"bader_charge_without_and_with_the_hole_e": [-1.21, -0.77], "correction_for_the_hole's_images_already_included_eV": 2.91}}, {"line": "O 1s", "atom": "O6", "which_is": "surface O bonded to H and 2 Zn", "atoms_like_it_with_itself": 2, "bond_lengths_ang": {"H": [0.97], "Zn": [2.02, 2.05]}, "hydrogen_bonds": ["donated to O, 2.17 Å from the H"], "height_over_the_clean_face's_outermost_heavy_atom_ang": 0.2, "binding_energy_eV": {"r²SCAN": 533.98, "HSE06": 533.9, "PBEsol": 534.08}, "shifts": [{"from": "the substrate's own line", "eV": {"r²SCAN": 0.71, "HSE06": 0.78, "PBEsol": 0.56}, "initial-state_part_in_r²SCAN_eV": -0.24, "final-state_part_in_r²SCAN_eV": 0.95}], "in_r²SCAN": {"bader_charge_without_and_with_the_hole_e": [-1.32, -0.82], "range_of_the_like_atoms'_initial-state_shifts_from_this_one_eV": [0.0, 0.25], "correction_for_the_hole's_images_already_included_eV": 2.92}}], "agreement_of_the_functionals": {"shifts_whose_sign_they_agree_on": 7, "shifts_whose_sign_they_disagree_on": 0, "other_shifts_within_0.1_eV_of_zero_in_one_or_more": 1, "their_mean_span": "0.18 eV, or 11% of the shifts' mean size"}, "clean_face's_top_atoms'_binding_energies_in_r²SCAN_eV": ["O bonded to H and 3 Zn, 0.0 Å deep: 534.63", "Zn bonded to 5 O, 1.1 Å deep: 1024.53", "Zn bonded to 4 O, 1.4 Å deep: 1024.38", "O bonded to 4 Zn, 1.7 Å deep: 533.29", "O bonded to 4 Zn, 2.1 Å deep: 533.06"], "structure": {"about": "In Å, with z along the outward normal. The atoms with lines are numbered, and the rest of the species and the slab's nearest atoms follow.", "cell_ang": [[11.174, 0.0, 0.0], [-5.587, 9.677, 0.0], [0.0, 0.0, 22.0]], "atoms": ["Zn1 0.00 0.00 0.00", "O2 -1.93 0.23 -0.06", "O3 -0.07 -1.90 -0.25", "Zn4 -2.73 0.07 -1.93", "O5 1.36 1.11 -0.57", "O6 -4.00 2.33 -0.61", "H -2.31 -0.58 0.31", "H -3.55 1.69 -0.05", "H 0.62 -2.56 -0.05", "O -1.96 -1.60 -2.66", "O -4.60 0.12 -2.65", "Zn -0.07 -1.67 -2.25", "O -1.73 1.68 -2.62", "Zn -2.87 3.20 -2.04", "Zn 0.18 1.61 -2.15", "Zn 2.62 0.19 -1.89", "Zn -5.41 1.79 -2.00", "O -4.02 -1.83 -0.62", "O -4.67 3.40 -2.86", "H -4.29 -2.23 0.22", "H 1.79 -4.84 -0.02", "O 0.91 -0.09 -2.88", "O 1.53 -4.14 -0.63", "Zn 2.78 3.41 -2.00", "O 1.02 -3.10 -2.92", "O 1.01 3.20 -2.86", "O 3.81 1.75 -2.43", "Zn -5.47 -1.55 -2.02", "Zn -2.98 -3.15 -1.87", "Zn -1.79 1.67 -4.58", "Zn -1.87 -1.56 -4.61"]}, "run_times": ["the ground state of a slab in VASP, in PBEsol and then r²SCAN and then HSE06, with its answer to a field (116 atoms): 1,680 s on 16 vCPUs (Intel Xeon).", "a core hole of a slab in VASP, in PBEsol and then r²SCAN and then HSE06, 6 runs (116 atoms): 993 to 1,392 s each on 16 vCPUs (AMD EPYC, Intel Xeon)."]}